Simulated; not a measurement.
{"formula": "Mg3Te2Se", "space_group": "Cc", "property": "dielectric response", "method": {"name": "r²SCAN perturbation theory for the field, and r²SCAN+rVV10 finite displacements for the vibrations, at 0 K", "program": "dft", "known_error": "In our tests against measurements, in r²SCAN, electronic permittivities of main-group and closed-shell compounds were typically 4% too high (65 crystals), and static ones under 20 were 4% off (85, mostly measured at room temperature)."}, "notes": ["The indices and the reflectance, at normal incidence, hold well below the gap and above the vibrations, and the polarisability is by Clausius and Mossotti's relation. A single permittivity is a mean over directions, and the single index and the reflectance follow from the mean electronic permittivity. The principal indices are listed lowest first, and the birefringence is their spread.", "Tensors have x along a and y in the plane of a and b, and a Born tensor is that of the atom at its site's listed position, with a row for each direction of the field. An element's sites are numbered in the structure's order.", "The listed frequencies are harmonic, at Γ and transverse, with each degenerate set given once. Stability away from Γ wasn't calculated.", "The static permittivity is for a cell that keeps its shape, so it leaves out any part from a piezoelectric strain.", "The values leave out spin–orbit coupling.", "The remaining notes are on the crystal's structure and ground state.", "The gap in r²SCAN+rVV10 is typically 20 to 30% too narrow, by our tests.", "With spin–orbit coupling a gap in r²SCAN+rVV10 is usually too narrow, so it needn't be nearer the real one than the gap without."], "structure": {"cell": {"a": 7.672, "b": 13.301, "c": 7.658, "beta": 109.33}, "sites": [["Mg", "4a", 0, 0.0735, 0], ["Mg", "4a", 0.0055, 0.239, 0.5225], ["Mg", "4a", 0.0302, 0.416, 0.023], ["Te", "4a", 0.3851, 0.0843, 0.1393], ["Te", "4a", 0.3874, 0.254, 0.6392], ["Se", "4a", 0.3868, 0.4202, 0.1406]], "relaxed_in": "r²SCAN+rVV10", "starting_structure": "a calculated one from the Alexandria database"}, "values": {"static_permittivity": 7.12, "electronic_permittivity": 4.79, "ionic_permittivity": 2.34, "refractive_index": 2.19, "principal_refractive_indices": [2.187, 2.187, 2.189], "birefringence": 0.002, "reflectance_below_the_gap": 0.139, "electronic_polarisability_Å3_per_formula_unit": 24.6, "static_permittivity_tensor": [[7.12, 0, 0.01], [0, 7.13, 0], [0.01, 0, 7.11]], "electronic_permittivity_tensor": [[4.78, 0, 0], [0, 4.78, 0], [0, 0, 4.79]], "born_charges_e": [{"site": "Mg1", "mean": 1.95, "tensor": [[1.96, -0.01, 0.02], [-0.01, 1.94, 0.01], [0.01, 0.04, 1.93]]}, {"site": "Mg2", "mean": 1.89, "tensor": [[1.9, 0.01, 0], [-0.02, 1.89, 0], [0, 0.02, 1.89]]}, {"site": "Mg3", "mean": 1.9, "tensor": [[1.87, 0.01, 0], [-0.01, 1.92, 0], [0.01, 0, 1.89]]}, {"site": "Te1", "mean": -1.83, "tensor": [[-1.79, -0.04, -0.04], [0.02, -1.87, 0], [-0.04, -0.01, -1.84]]}, {"site": "Te2", "mean": -1.84, "tensor": [[-1.85, -0.04, 0.01], [0.02, -1.82, 0.03], [0.02, -0.04, -1.84]]}, {"site": "Se", "mean": -2.07, "tensor": [[-2.09, 0, 0.01], [-0.01, -2.06, 0.03], [0.01, -0.03, -2.05]]}], "infrared_active_frequencies_cm-1": [43, 44, 55, 60, 66, 70, 84, 85, 89, 93, 126, 129, 132, 134, 145, 234, 234, 240, 241, 242, 244, 245, 249, 251, 259, 262, 264, 265, 266, 268, 277, 285, 293], "permittivity_that_each_adds": [0.0, 0.0, 0.0, 0.0, 0.0, 0.0, 0.0, 0.0, 0.0, 0.0, 0.0, 0.0, 0.0, 0.0, 0.0, 0.03, 0.07, 0.0, 0.27, 0.3, 0.4, 0.03, 0.02, 0.2, 0.26, 0.0, 0.18, 0.24, 0.13, 0.17, 0.0, 0.01, 0.0], "other_optical_frequencies_cm-1": [], "highest_polar_longitudinal_frequency_cm-1": 311}, "ground_state": {"method": "r²SCAN+rVV10", "program": "dft", "energy_above_hull_meV_per_atom": 18, "magnetic_order": "none"}, "notes_on_the_results": {"notes": ["Of the 2.34 that the ions add to the mean permittivity, 0.40 comes from the vibration at 244 cm⁻¹ (kinetic energy 84% Mg and 15% Te), 0.30 from that at 242 cm⁻¹ (85% Mg and 14% Te) and 0.27 from that at 241 cm⁻¹ (85% Mg and 15% Te). The polar vibrations' mean frequency, weighted by what each adds and taken over inverse squares, is 252 cm⁻¹.", "The lowest optical vibration's kinetic energy is 71% Te, 17% Mg and 12% Se, and the highest one's 98% Mg."]}, "run_times": {"this_property": ["r²SCAN+rVV10 finite-difference Γ-point phonons with their ground state (12 atoms, 36 k-points): 3.1 min on 16 vCPUs (Intel Xeon).", "r²SCAN DFPT permittivity and Born charges with their ground state (12 atoms, 36 k-points, 36-point k-mesh for the density and further k-points of its own for the field's response): 5.5 min on 4 vCPUs (Intel Xeon Platinum 8488C).", "Together these used 71 vCPU-minutes."]}}